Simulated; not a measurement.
{"formula": "La2MgSiO6", "space_group": "R-3", "property": "refractive index and optical absorption", "method": {"name": "r²SCAN by independent particles, moved to HSE06's gap, without excitons, local fields, phonons or spin–orbit coupling", "program": "dft", "known_error": "In our tests on 54 crystals with direct gaps over 1.2 eV, it missed the refractive index measured below the gap by 3% on average, while Abbe numbers were about a quarter too high, and absorption near the edge was often only half the measured."}, "notes": ["r²SCAN misplaces the f levels of La, so the transitions from or to them are unreliable.", "The remaining notes are on the crystal's structure and ground state.", "The gap in r²SCAN is typically 20 to 30% too narrow, by our tests."], "values": {"refractive_index_at_long_wavelengths": 2.01, "electronic_permittivity": 4.06, "refractive_index_at_589_nm": 2.05, "refractive_index_at_589_nm_by_polarisation": {"across c": 2.05, "along c": 2.04}, "birefringence_at_long_wavelengths": 0.016, "birefringence_at_589_nm": 0.017, "abbe_number": 45, "onset_of_direct_absorption_at_1_per_μm_eV": 5.78, "onset_above_band_gap_eV": 0.37, "onset_of_direct_absorption_at_10_per_μm_eV": 6.1, "direct_absorption_at_589_nm_per_μm": 0, "efficiency_of_an_ideal_solar_cell_0.5_μm_thick_by_direct_absorption_percent": 0.0}, "structure": {"cell": {"a": 5.399, "c": 13.144}, "sites": [["La", "6c", 0, 0, 0.2502], ["Mg", "3a", 0, 0, 0], ["Si", "3b", 0, 0, 0.5], ["O", "18f", 0.0219, 0.4745, 0.2452]], "relaxed_in": "r²SCAN", "starting_structure": "a calculated one from the Alexandria database"}, "ground_state": {"method": "r²SCAN", "program": "dft", "energy_above_hull_meV_per_atom": 38, "magnetic_order": "none"}, "notes_on_the_results": {"notes": ["Every transition is moved up by 0.98 eV, which makes the least direct gap 5.61 eV, as in HSE06. The band gap in HSE06 is 5.41 eV, and without phonons nothing is absorbed between the two.", "The transition across r²SCAN's least direct gap, at Γ, is weak: its Kane energy 2|p|²/m is 0.03 eV, as a mean over polarisations (0.04 across c and 0.00 along c). That is summed over the 2 transitions within about 0.03 eV of the lowest. The first transition at that point whose mean Kane energy is 1 eV or more lies 1.22 eV higher.", "The polarisations' onsets lie close together: their spread, from where one reaches 1 per μm to where all do, is 0.07 eV.", "Up to 13 eV, the mean ε₂, smoothed by 0.1 eV, has peaks of 4.7 at 7.2 eV and 7.1 at 9.1 eV.", "The onsets share the error of HSE06's gap. In our tests on crystals other than halides to which it gave 4 to 6 eV, HSE06 missed 14 measured band gaps by 0.4 eV on average, nearly always too narrow, and 28 edges of absorption by as much, either way."]}, "run_times": {"this_property": ["HSE06 single point with band energies (10 atoms, 4×4×4 k-mesh, bands at 1 k-point): 8 s on 16 vCPUs (AMD EPYC).", "r²SCAN single point with independent-particle optics (10 atoms, 162 k-points, 87 bands, k·p interpolation between the k-points): 39 s on 4 vCPUs (AMD EPYC).", "r²SCAN single point with independent-particle optics (10 atoms, 162 k-points, 1 k-point for the optics, 42 empty bands): 8 s on 4 vCPUs (AMD EPYC).", "Together these used 5.3 vCPU-minutes."]}}